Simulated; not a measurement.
{"formula": "HfCuGe", "space_group": "Pnma", "property": "orbital make-up of the electronic states", "method": {"name": "r²SCAN, with Löwdin's projections of the states", "program": "our DFT code", "known_error": "In our tests on 61 crystals, our DFT code and VASP agreed within 0.05 eV on a centre and 1 point on a share nine times in ten, but another choice of orbitals often changes a share by 10 to 60% of itself, and typically moves a centre by 0.1 eV, or by 0.3 for an early metal's d and 0.7 for a metal's p."}, "notes": ["Our DFT code projects the states on free atoms' orbitals, made orthogonal by Löwdin's method, and our own script averages over energy, so counts and shares are approximate.", "A shell's centre is the mean energy of the middle 80% of its filled states, over all its element's atoms, and its marks are the means around their 10% and 90% points. Its count includes its share of the bonds, so a formally empty shell has one too.", "Energies are from the Fermi level, and states are counted down to −12 eV, or −17 for Hf 5d, Ge 4s and Ge 4p. A shell may have gaps between its marks, so its centre is a mean and needn't be a level. Weight in a distant band can pull a mark far out, and the centre too.", "Densities of states are of both spins, and are converged to about 5%, except beside narrow peaks and in dips. Those at the Fermi level are averaged over about 0.1 eV, so beside a steep edge they take in its tail.", "The rest of the states lies in shells that aren't named, such as most elements' outer s, or in no orbital, as between the atoms. Most metals' empty p shells aren't projected on, so their neighbours' counts and shares take in part of that weight.", "These states are calculated without spin–orbit coupling, which would split Hf 5d.", "The remaining notes are on the crystal's structure and ground state.", "A real form can lie above another if it is made at high pressure or temperature. DFT can also misrank two forms, as r²SCAN puts rutile above anatase, and hcp Co above bcc."], "caution": "The crystal's structure or ground state is in some doubt; see the notes after the results.", "values": {"filled_shells": {"Hf 5d": {"electrons_per_atom": 3.2, "centre_eV": -2.63, "lower_mark_eV": -7.5, "upper_mark_eV": -0.3}, "Cu 3d": {"electrons_per_atom": 9.7, "centre_eV": -3.93, "lower_mark_eV": -4.9, "upper_mark_eV": -2.6}, "Ge 4s": {"electrons_per_atom": 1.3, "centre_eV": -9.79, "lower_mark_eV": -11.2, "upper_mark_eV": -5.1}, "Ge 4p": {"electrons_per_atom": 3.3, "centre_eV": -3.8, "lower_mark_eV": -6.3, "upper_mark_eV": -1.4}}, "states_at_the_fermi_level_per_eV_per_atom": 0.4, "mean_states_per_eV_per_atom_in_ranges_from_the_fermi_level": {"−1.5 to 0 eV": 0.43, "−0.3 to 0 eV": 0.43, "0 to 0.3 eV": 0.34, "0 to 1.5 eV": 0.33}, "shares_at_the_fermi_level_percent": {"Hf 5d": 70, "Ge 4p": 10, "Cu 3d": 9, "Ge 4s": 1, "the rest": 10}, "states_at_the_fermi_level_per_eV_per_atom_of_its_element": {"Hf 5d": 0.83, "Cu 3d": 0.11, "Ge 4s": 0.01, "Ge 4p": 0.12}}, "structure": {"cell": {"a": 6.477, "b": 3.944, "c": 7.374}, "sites": [["Hf", "4c", 0.0113, 0.25, 0.1928], ["Cu", "4c", 0.1697, 0.25, 0.5776], ["Ge", "4c", 0.2776, 0.25, 0.8977]], "relaxed_in": "r²SCAN", "starting_structure": "a calculated one from the Materials Project"}, "ground_state": {"method": "r²SCAN", "program": "our DFT code", "energy_above_hull_meV_per_atom": 16, "magnetic_order": "none"}, "notes_on_the_results": {"notes": ["Within 1.5 eV of the Fermi level the density of states, per eV and atom and averaged over about 0.1 eV, is highest (0.52) at −0.95 eV. Within 1.5 eV of the Fermi level it is lowest (0.24) at +0.95 eV.", "The remaining notes are on the crystal's structure and ground state.", "The crystal lies 16 meV per atom above another structure of this formula, one from the Materials Project in space group I4/mmm."]}, "run_times": {"this_property": ["Our DFT code, r²SCAN single point with density of states (12 atoms, 270 k-points, 1,530-point k-mesh for the density of states): 41 s on 16 vCPUs (AMD EPYC)."]}}